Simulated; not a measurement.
{"formula": "K2PbNpS4", "space_group": "P2/m", "property": "refractive index and optical absorption", "method": {"name": "r²SCAN+rVV10 by independent particles, moved to HSE06's gap, without excitons, local fields, phonons or spin–orbit coupling", "program": "dft", "known_error": "We have no test on magnets, and in our tests on 54 other crystals with direct gaps over 1.2 eV, it missed the refractive index measured below the gap by 3% on average."}, "notes": ["In a magnet one shift for all transitions is crude, and those within an ion's own shell, which colour many such crystals, are missing. With Pb and Np, spin–orbit coupling could lower the edge by anything from almost nothing to about 1.2 eV, and no value from this spectrum is corrected for that. If p, d or f levels of Pb and Np form a band edge, spin–orbit coupling mixes them, which can brighten a weak or forbidden transition, though not one that parity forbids, and can shrink the spread between polarisations. r²SCAN+rVV10 misplaces the f levels of Np, so the transitions from or to them are unreliable.", "Spin–orbit coupling, which is left out, splits a partly filled f shell, and may change the gap and this spectrum markedly.", "The onsets share the error of HSE06's gap. We have no test on such magnets, and in our tests on four magnetic dioxides of actinides HSE06 missed the measured gap by 0.3 eV on average.", "The remaining notes are on the crystal's structure and ground state.", "A partly filled 5f shell has several states in r²SCAN, and a calculation can end in one that is up to 0.1 eV per atom above the lowest, with another gap and another ranking of the magnetic orders.", "The ground state's moments on neptunium are the spins alone, without the orbital moments that spin–orbit coupling brings. The real moments on neptunium, and their order, may be quite different, or they may vanish.", "r²SCAN puts the filled 5f levels of neptunium too high and the empty ones too low, so the real gap may be much wider than r²SCAN's.", "r²SCAN+rVV10 can choose the wrong magnetic order, or give one to a crystal that really has none."], "caution": "Some of these results are doubtful; see the notes after them.", "values": {"refractive_index_at_long_wavelengths": 2.37, "electronic_permittivity": 5.59, "refractive_index_at_589_nm": 2.61, "refractive_index_at_589_nm_by_polarisation": {"perpendicular to the ab plane": 2.34, "along a": 2.71, "along b": 2.78}, "birefringence_at_long_wavelengths": 0.266, "birefringence_at_589_nm": 0.441, "abbe_number": null, "onset_of_direct_absorption_at_1_per_μm_eV": 1.99, "onset_above_band_gap_eV": 0.19, "onset_of_direct_absorption_at_10_per_μm_eV": 3.64, "direct_absorption_at_589_nm_per_μm": 2.8, "efficiency_of_an_ideal_solar_cell_0.5_μm_thick_by_direct_absorption_percent": 20.0}, "structure": {"cell": {"a": 7.297, "b": 4.14, "c": 7.56, "beta": 107.89}, "sites": [["K", "1a", 0, 0, 0], ["K", "1e", 0.5, 0.5, 0], ["Pb", "1f", 0, 0.5, 0.5], ["Np", "1g", 0.5, 0, 0.5], ["S", "2m", 0.2656, 0, 0.7098], ["S", "2n", 0.2838, 0.5, 0.2948]], "relaxed_in": "r²SCAN+rVV10", "starting_structure": "a calculated one from the Alexandria database"}, "ground_state": {"method": "r²SCAN+rVV10", "program": "dft", "energy_above_hull_meV_per_atom": 0, "magnetic_order": "antiferromagnetic"}, "notes_on_the_results": {"notes": ["Every transition is moved up by 0.82 eV, which makes the least direct gap 1.89 eV, as in HSE06. The band gap in HSE06 is 1.80 eV, and without phonons nothing is absorbed between the two.", "The transition across r²SCAN+rVV10's least direct gap is forbidden or nearly so: its Kane energy 2|p|²/m is under 0.01 eV. The first transition at that point whose mean Kane energy is 1 eV or more lies 2.47 eV higher.", "Some polarisation reaches 1 per μm at 1.96 eV, and at 2.65 eV all of them do, a spread of 0.69 eV. The first polarisation lies along b and the last nearly perpendicular to the ab plane, 90° apart.", "Up to 9 eV, the mean ε₂, smoothed by 0.1 eV, has peaks of 1.1 at 2.7 eV, 8.9 at 5.4 eV and 9.1 at 6.1 eV.", "Light of 589 nm lies above the direct gap, so the index there is the real part of a complex one, which we haven't tested and which can change fast with the wavelength. The mean index rises by 0.1403 from 656 to 486 nm, for an Abbe number of 11.5, which doesn't count, since the crystal absorbs at or near those wavelengths.", "Sunlight (AM1.5G) offers 19.6 mA/cm² above the band gap of 1.80 eV, of which a film 500 nm thick on a mirror, with no reflection at its front, absorbs 14.6 by direct transitions. With only the radiative loss of a perfect absorber with that gap, a film's efficiency would be 20.0%."]}, "run_times": {"this_property": ["HSE06 single point with band energies, 2 runs (16 atoms, 20 k-points, bands at 10 k-points, spin-polarised): 6.1 to 13 min each on 16 vCPUs (AMD EPYC).", "PBEsol+U single point, 2 runs (16 atoms, 6 k-points, spin-polarised): 7 to 21 s each on 4 vCPUs (AMD EPYC).", "PBEsol+U search for the lowest filling of the orbitals (16 atoms, 6 k-points, spin-polarised, light settings): 1.8 min on 4 vCPUs (AMD EPYC).", "r²SCAN+rVV10 single point with independent-particle optics, 2 runs (16 atoms, 84 k-points, spin-polarised): 39 s (1 k-point for the optics, 49 empty bands) and 11 min (102 empty bands, k·p interpolation between the k-points) on 16 vCPUs (AMD EPYC).", "Together these used 8.2 vCPU-hours."]}}